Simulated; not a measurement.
{"formula": "CrNi14Al", "space_group": "P4/mmm", "property": "plasma frequency and Fermi velocity", "method": {"name": "r²SCAN", "program": "The DFT code and BoltzTraP2 26.3.1", "known_error": "In our tests on 28 metals, its plasma frequencies missed the measured ones by 13% in the median and were mostly too high, most of all in the magnets Fe and FeSn, at 1.7 and 2.6 times the measured."}, "notes": ["BoltzTraP2 interpolated the bands from 5110 irreducible k-points. The sums over the Fermi surface are at 300 K, without spin–orbit coupling. The plasma frequency is Drude's, unscreened. All electrons are taken to have one mean free path λ, which isn't calculated. Correlations that make electrons heavier are left out.", "These are the figures of the magnetic order that is given, and can change much with that order.", "The remaining notes are on the crystal's structure and ground state.", "r²SCAN puts the magnetic metals Cr, Fe and Co too low in energy beside many of their compounds, so one that has been made can seem unstable, most of all where that element is among its competing phases.", "r²SCAN can give a metal moments that are too large, or that the real one lacks, and can choose the wrong order."], "structure": {"cell": {"a": 4.953, "c": 7.03}, "sites": [["Cr", "1a", 0, 0, 0], ["Ni", "1b", 0, 0, 0.5], ["Ni", "1d", 0.5, 0.5, 0.5], ["Ni", "2e", 0, 0.5, 0.5], ["Ni", "2f", 0, 0.5, 0], ["Ni", "8r", 0.2497, 0.2497, 0.2543], ["Al", "1c", 0.5, 0.5, 0]], "relaxed_in": "r²SCAN", "starting_structure": "a calculated one from the Alexandria database"}, "values": {"plasma_frequency_eV": 4.03, "rms_fermi_velocity_1e5_m_per_s": 2.75, "resistivity_times_mean_free_path_1e-16_ohm_m2": 10.8, "lowest_plasma_frequency_eV": 3.34, "highest_plasma_frequency_eV": 4.33, "resistivity_times_mean_free_path_along_best_axis_1e-16_ohm_m2": 9.7, "resistivity_times_mean_free_path_along_worst_axis_1e-16_ohm_m2": 13.7, "spin_polarisation_of_current_percent": 18}, "ground_state": {"method": "r²SCAN", "program": "dft", "energy_above_hull_meV_per_atom": 21, "magnetic_order": "ferrimagnetic"}, "notes_on_the_results": {"notes": ["The plasma frequency is 4.33 eV in the ab plane and 3.34 along c, with a root mean square of 4.03.", "The resistivity times λ is 9.70 × 10⁻¹⁶ Ω m² in the ab plane and 13.7 along c, with a harmonic mean of 10.8.", "The mean plasma frequency is 3.09 eV for the majority spin and 2.58 eV for the minority spin, which add in squares. In these sums the two spins have 0.13 and 0.76 states per eV and atom, with root-mean-square velocities of 5.60 and 1.90 × 10⁵ m/s. With one relaxation time, the current's spin polarisation is 18%, in favour of the majority spin."]}, "run_times": {"this_property": ["r²SCAN single point with band energies, 43 runs (16 atoms, 1,210 k-points, spin-polarised): from 40 s (bands at 140 k-points) to 3.5 min (bands at 267 k-points) on 16 vCPUs, summing to 52 min.", "BoltzTraP2, band interpolation and Boltzmann transport, 5 runs (16 atoms): from 10 s (29 bands, 126 irreducible k-points) to 55 s (29 bands, 1,869 irreducible k-points) on 4 vCPUs (AMD EPYC), summing to 1.8 min.", "BoltzTraP2, band interpolation and Boltzmann transport (16 atoms, 29 bands, 5,110 irreducible k-points): 2.8 min on 32 vCPUs (AMD EPYC).", "Together these used 15 vCPU-hours."]}}